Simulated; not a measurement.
{"property": "binding energies and charge levels of a defect pair", "host": "bixbyite In₂O₃", "formula": "In2O3", "space_group": "Ia-3", "defect": "Ge on a site of In next to Zn on a site of In", "symbol": "Ge_In–Zn_In", "method": "The defects' values and the gaps are calculated by DFT, and not measured. The main ones are the hybrid HSE06's, with PBE0's and r²SCAN's beside them where those were obtained. The program is the DFT code, a plane-wave PAW code, at 420 eV, with one mean-value k-point in each supercell. In every functional the cell is held at r²SCAN's lattice, and the host's sites and the distances between them are r²SCAN's. At each charge r²SCAN relaxed many starts in the small cell (sites, bonds made or broken, spins and random moves), and the best of those in the main cell. HSE06 then relaxed the best few at the charges that might be stable, with further starts where a carrier might settle on one atom. PBE0, whose gap is wider, relaxed HSE06's lowest states again. Charged cells have Kumagai and Oba's correction (Phys. Rev. B 89, 195205), by our own code, with the static permittivity. Band edges are the perfect crystal's in the same functional, a hybrid's from a coarse mesh plus r²SCAN's change to a fine one, and they aren't shifted to the measured gap. As a check of the size, r²SCAN's lowest structures were relaxed again in the large cell. There is no spin–orbit coupling, dispersion term or vibrational energy. Each run's spin is collinear and fixed. Open shells with no net spin were tried only on dangling bonds in a covalent crystal, or where some moments had turned over by themselves. Holes on separate anions were mostly tried only with parallel spins, so their net spin is undecided.", "known_error": "Against 60 measured levels of pairs, most of them in Si and none a deep one in an oxide, this method's HSE06 missed by 0.09 eV on average and by at most 0.42, so close levels or spins may be in the wrong order, and 14 of the 60 came out metastable or at or beyond a band's edge. Against 18 measured binding energies HSE06 missed by 0.21 eV on average and by at most 0.74, nearly always binding too strongly. Other functionals' values weren't checked against measurements. Levels in wide-gap oxides and nitrides are probably less sure, since they move with the share of exact exchange. The large cell moved about 95% of r²SCAN's levels and bindings by 0.09 eV or less, though it tends to move a layered host's further. Searching 61 defects again, with three times the random moves, found a lower state in HSE06 for 5 of them, by 0.2 to 0.5 eV, and at 7 of 183 stable charges.", "definitions": "The two parts are nearest neighbours of their kinds of site, and an interstitial lies beside its partner or on an atom beside it. A binding energy is the separate parts' energy less the pair's, so it's positive where they attract. At a fixed charge the parts share it in the cheapest way that their counted states allow, which may leave a hole (h⁺) or an electron (e⁻) to the crystal. At a given Fermi level each has its own stable charge, and electrons come and go at that level. A neutral defect is the lowest of its neutral state and its charged ones with their carriers given to the crystal, at the band's edge or self-trapped. Each charge has the lowest sites, shape and spin that were found for it, so a level may join states on unlike sites. Levels are thermodynamic. Stable charges, structures and unlabelled values are HSE06's. A level at or just beyond an edge is of a localised state, and may lie inside the real gap, above all where HSE06's is too narrow. Another functional's values are for the same charges, from its own valence band, and may lie outside its own gap. They're left out where no such state was obtained in it, or its lowest isn't counted. A state isn't counted if a carrier has over 30% of its weight spread on the far half of the atoms, so shallow, hydrogen-like levels are missing, and such a donor or acceptor shows as charged across the gap. Nor is one in which the host breaks down at an extreme charge, by joining its anions with more holes than the parts bring or by further atoms leaving their sites, though most that have a milder charge's shape do count, as do most pairs with v_O at +2. Such states weren't searched in full. A state's energy is its cell's less the perfect cell's, with its electrons exchanged at the valence band's top and no reservoir for its atoms. Its nearest atoms are in Å from its middle. An atom's moment is the spin in its share of the cell, which can be a neighbour's dangling bond's. A small v is a vacancy.", "notes_with_values_in_HSE06_unless_they_name_another_method": ["Some of these results are doubtful; see the notes after them."], "band_gap_eV": {"HSE06": 2.6, "PBE0": 3.3, "r2SCAN": 1.66}, "binding_energies": {"at_fixed_charge": [{"reaction": "Ge_In(+1) + Zn_In(0) → Ge_In–Zn_In(+1)", "binding_eV": {"HSE06": 0.2, "PBE0": 0.21, "r2SCAN": 0.15, "r2SCAN_in_the_large_cell": 0.17}}, {"reaction": "Ge_In(+1) + Zn_In(-1) → Ge_In–Zn_In(0)", "binding_eV": {"HSE06": 0.49, "PBE0": 0.49, "r2SCAN": 0.48, "r2SCAN_in_the_large_cell": 0.49}}], "by_fermi_level_in_HSE06": [{"fermi_level": "the host's own trapped hole's", "reaction": "Ge_In(+1) + Zn_In(+1) + e⁻ → Ge_In–Zn_In(+1)", "doubt": "Undecided, since in HSE06 it would move by -0.3 eV with the rearranged states that aren't counted.", "binding_eV": {"HSE06": -0.29}}, {"fermi_level": "mid-gap", "reaction": "Ge_In(+1) + Zn_In(-1) → Ge_In–Zn_In(0)", "binding_eV": {"HSE06": 0.49}}, {"fermi_level": "the conduction band's bottom", "reaction": "Ge_In(+1) + Zn_In(-1) → Ge_In–Zn_In(0)", "binding_eV": {"HSE06": 0.49}}], "between_neutral_defects_in_HSE06": {"binding_eV": {"HSE06": 2.28}, "with_their_carriers_in_the_crystal": ["Ge_In(+1)"]}}, "stable_charges_in_HSE06": [1, 0], "charge_transition_levels": [{"transition": "(+1/0)", "above_valence_band_eV": {"HSE06": 0.52, "PBE0": 0.9, "r2SCAN": 0.19, "r2SCAN_in_the_large_cell": 0.19}, "below_conduction_band_in_HSE06_eV": 2.08}], "parts_alone": {"Ge_In": {"stable_charges_in_HSE06": [1], "charge_transition_levels": []}, "Zn_In": {"stable_charges_in_HSE06": [1, 0, -1], "charge_transition_levels": [{"transition": "(+1/0)", "above_valence_band_eV": {"HSE06": 0.6, "PBE0": 0.99, "r2SCAN": 0.01, "r2SCAN_in_the_large_cell": 0.01}, "below_conduction_band_in_HSE06_eV": 2.0}, {"transition": "(0/-1)", "above_valence_band_eV": {"HSE06": 0.81, "PBE0": 1.18, "r2SCAN": 0.52, "r2SCAN_in_the_large_cell": 0.52}, "below_conduction_band_in_HSE06_eV": 1.79}]}}, "states": [{"method": "HSE06", "charge": 1, "stable_for_fermi_levels_eV": [0.0, 0.52], "net_spin_μB": 1, "structure": "One Ge lies on a 6-fold site of In, with 6 O at 1.89 to 1.98 Å. One Zn lies on a 6-fold site of In, with 6 O at 2.04 to 2.40 Å. Those two atoms are 3.25 Å apart. Its largest moments, in μB, are 0.68 on O and 0.20 on O.", "energy_eV": {"HSE06": 3589.229}, "of_which_Kumagai_Oba_correction_eV": -0.001, "nearest_atoms": ["Ge -1.03 0.04 1.26", "Zn 1.03 -0.04 -1.26", "O 0.18 1.30 0.54", "O -0.24 -1.23 0.01", "O -2.31 0.81 0.00", "O 0.21 -0.77 2.55", "O -2.31 -1.23 2.06", "O -1.86 1.30 2.54", "O 2.63 -0.85 -0.28", "O 0.01 1.39 -2.38", "O 0.36 -1.34 -2.79", "O 2.77 0.88 -2.24"], "next_state_found": {"method": "HSE06", "higher_by_eV": {"HSE06": 0.09}, "net_spin_μB": 1, "structure": "One Ge lies on a 6-fold site of In, with 6 O at 1.92 to 1.99 Å. One Zn lies on a 6-fold site of In, with 5 O at 1.97 to 2.47 Å. Those two atoms are 3.39 Å apart. Its largest moments, in μB, are 0.76 on O."}}, {"method": "HSE06", "charge": 0, "stable_for_fermi_levels_eV": [0.52, 2.6], "net_spin_μB": 0, "structure": "One Ge lies on a 6-fold site of In, with 6 O at 1.88 to 2.00 Å. One Zn lies on a 6-fold site of In, with 6 O at 2.04 to 2.58 Å. Those two atoms are 3.45 Å apart.", "energy_eV": {"HSE06": 3589.75}, "of_which_Kumagai_Oba_correction_eV": 0, "nearest_atoms": ["Ge -1.12 0.02 1.31", "Zn 1.12 -0.02 -1.31", "O 0.07 1.31 0.63", "O -0.37 -1.25 0.11", "O -2.42 0.80 0.07", "O 0.11 -0.78 2.63", "O -2.42 -1.24 2.14", "O -1.96 1.29 2.61", "O 2.52 -0.93 -0.13", "O 2.61 0.98 -2.33", "O 0.28 -1.35 -2.72", "O -0.13 1.39 -2.32"], "next_state_found": {"method": "HSE06", "higher_by_eV": {"HSE06": 0.14}, "net_spin_μB": 0, "structure": "One Ge lies on a 6-fold site of In, with 6 O at 1.90 to 1.98 Å. One Zn lies on a 6-fold site of In, with 6 O at 2.06 to 2.27 Å. Those two atoms are 3.82 Å apart."}}], "search": {"charges_tried": [-2, -1, 0, 1, 2], "r2SCAN_relaxations_in_the_small_cell": 277, "r2SCAN_relaxations_in_the_main_cell": 20, "HSE06_relaxations": 15}, "host_crystal": {"lattice": "relaxed in r²SCAN", "primitive_cell_Å": ["5.0785 5.0785 5.0785", "5.0785 -5.0785 -5.0785", "-5.0785 5.0785 -5.0785"], "atoms_Å": ["In 0.0000 0.0000 0.0000", "In 0.0000 5.0785 0.0000", "In 0.0000 0.0000 -5.0785", "In 5.0785 0.0000 0.0000", "In -2.1945 5.0785 -2.5393", "In 7.2731 0.0000 -2.5393", "In 2.1945 0.0000 -2.5393", "In 2.8840 5.0785 -2.5393", "In 2.5393 2.8840 0.0000", "In 2.5393 2.1945 -5.0785", "In 7.6178 2.1945 0.0000", "In -2.5393 2.8840 -5.0785", "In 0.0000 2.5393 -7.2731", "In 5.0785 2.5393 2.1945", "In 5.0785 2.5393 -2.8840", "In 0.0000 2.5393 -2.1945", "O 0.9685 1.4232 -3.7361", "O 4.1100 3.6553 -1.3424", "O -0.9685 3.6553 -3.7361", "O 6.0471 1.4232 -1.3424", "O 0.9685 8.7339 -1.3424", "O 4.1100 -3.6553 -3.7361", "O -0.9685 6.5017 -1.3424", "O 6.0471 -1.4232 -3.7361", "O 1.3424 6.0471 -3.6553", "O 3.7361 -0.9685 -1.4232", "O 1.3424 4.1100 -1.4232", "O 3.7361 0.9685 -3.6553", "O 3.7361 6.0471 3.6553", "O 1.3424 -0.9685 -8.7339", "O 3.7361 4.1100 1.4232", "O 1.3424 0.9685 -6.5017", "O 1.4232 6.4210 0.9685", "O 3.6553 -1.3424 -6.0471", "O 3.6553 6.4210 -0.9685", "O 1.4232 -1.3424 -4.1100", "O 3.6553 3.7361 -4.1100", "O 1.4232 1.3424 -0.9685", "O 1.4232 3.7361 -6.0471", "O 3.6553 1.3424 0.9685"], "static_permittivity_in_r2SCAN_xx_yy_zz": [10.5, 10.5, 10.5], "supercells": {"small": {"atoms": 80, "nearest_image_Å": 10.2}, "main": {"atoms": 160, "nearest_image_Å": 14.4, "matrix": [[-1, 1, 0], [-1, -1, -2], [-1, -2, -1]], "k_point": [-0.02, 0.52, -0.25]}, "large": {"atoms": 320, "nearest_image_Å": 17.6}}}, "notes_on_the_results": {"notes_with_values_in_HSE06_unless_they_name_another_method": ["Ge_In–Zn_In(+2) has a state in which atoms of the host have joined or left their sites to take the further holes, which isn't counted. It would lie under the less positive charges for a Fermi level below 0.91 eV.", "Zn_In(+1) has a state in which atoms of the host have joined or left their sites to take the further holes, which isn't counted. It would lie under the less positive charges for a Fermi level below 1.16 eV. The state that is given lies 0.91 eV above it.", "Zn_In(+2) has a state in which atoms of the host have joined or left their sites to take the further holes, which isn't counted. It would lie under the less positive charges for a Fermi level below 1.01 eV.", "In HSE06 the host traps a hole by itself, 0.11 eV from the band's edge, so a further one that a defect holds no more than 0.05 eV deeper isn't counted."]}, "run_times": ["search of many r²SCAN relaxations, four at a time, in the small cell, 8 runs (80 atoms): 515 to 1,595 s each on 16 vCPUs (AMD EPYC).", "r²SCAN relaxation, in the main cell, 21 runs: 64 to 297 s each on 8 vCPUs (AMD EPYC).", "HSE06 band edges, in the primitive cell (40 atoms): 15 s on 32 vCPUs (AMD EPYC).", "r²SCAN band edges, in the primitive cell, 2 runs (40 atoms): 7 to 12 s each on 32 vCPUs (AMD EPYC).", "HSE06 relaxation, in the main cell, 16 runs: 6 to 35 s each on one H100.", "r²SCAN relaxation, in the large cell: 54 s on 32 vCPUs (AMD EPYC).", "r²SCAN relaxation, in the large cell, 3 runs: 7 to 17 s each on one H100.", "PBE0 relaxation, in the main cell, 4 runs: 6 to 26 s each on one H100.", "PBE0 band edges, in the primitive cell (40 atoms): 12 s on 32 vCPUs (AMD EPYC)."]}